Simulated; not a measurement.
{"formula": "BaGaF5", "space_group": "P2_1", "property": "orbital make-up of the electronic states", "method": {"name": "r²SCAN, with Löwdin's projections of the states", "program": "our DFT code", "known_error": "In our tests on 61 crystals, our DFT code and VASP agreed within 0.05 eV on a centre and 1 point on a share nine times in ten, but another choice of orbitals often changes a share by 10 to 60% of itself, and typically moves a centre by 0.1 eV, or by 0.3 for an early metal's d and 0.7 for a metal's p."}, "notes": ["Our DFT code projects the states on free atoms' orbitals, made orthogonal by Löwdin's method, and our own script averages over energy, so counts and shares are approximate.", "A shell's centre is the mean energy of the middle 80% of its filled states, over all its element's atoms, and its marks are the means around their 10% and 90% points. Its count includes its share of the bonds, so a formally empty shell has one too.", "What a shell has below the lowest energy that is counted, as in the 2s bands of N, O and F, is left out, so its count can be short.", "Energies are from the valence-band top, and states are counted down to −12 eV, or −17 for Ba 5p and Ga 4s. A shell may have gaps between its marks, so its centre is a mean and needn't be a level. Weight in a distant band can pull a mark far out, and the centre too.", "The shares of the highest filled and the lowest empty state are means over any states that are degenerate with them. Those within 0.3 eV can differ, since a flatter band nearby can outweigh that state.", "The empty d shell of Ba is projected on for the shares, and not for the counts.", "The d shell of Ba is wide enough to take in part of the neighbours' states, so its weight in the filled states can be too high.", "These states are calculated without spin–orbit coupling, which would split Ba 5p.", "The remaining notes are on the crystal's structure and ground state.", "The gap of a halide in r²SCAN is typically 25 to 35% too narrow, by our tests."], "caution": "Some of these results are doubtful; see the notes after them.", "values": {"filled_shells": {"Ba 5p": {"electrons_per_atom": 5.9, "centre_eV": -8.51, "lower_mark_eV": -8.6, "upper_mark_eV": -7.6}, "Ga 4s": {"electrons_per_atom": 0.4, "centre_eV": -4.87, "lower_mark_eV": -5.6, "upper_mark_eV": -3.7}, "Ga 4p": {"electrons_per_atom": 0.6, "centre_eV": -2.97, "lower_mark_eV": -5.2, "upper_mark_eV": -1.7}, "F 2p": {"electrons_per_atom": 5.7, "centre_eV": -1.44, "lower_mark_eV": -3.7, "upper_mark_eV": -0.3}}, "shares_within_0.3_eV_of_the_valence_band_top_percent": {"F 2p": 98, "the rest": 1}, "shares_within_0.3_eV_of_the_conduction_band_bottom_percent": {"Ga 4s": 30, "F 2p": 10, "Ga 4p": 2, "Ba 5d": 1, "the rest": 58}, "shares_of_the_highest_filled_state_percent": {"F 2p": 99, "the rest": 1}, "shares_of_the_lowest_empty_state_percent": {"Ga 4s": 28, "F 2p": 8, "Ga 4p": 1, "Ba 5d": 1, "the rest": 63}}, "structure": {"cell": {"a": 5.402, "b": 9.664, "c": 7.544, "beta": 91.33}, "sites": [["Ba", "2a", 0.0168, 0, 0.3872], ["Ba", "2a", 0.4773, 0.6568, 0.1383], ["Ga", "2a", 0.0226, 0.368, 0.0768], ["Ga", "2a", 0.4683, 0.7631, 0.6277], ["F", "2a", 0.0186, 0.2355, 0.8958], ["F", "2a", 0.0789, 0.4842, 0.2676], ["F", "2a", 0.1799, 0.7415, 0.7888], ["F", "2a", 0.2325, 0.4721, 0.9357], ["F", "2a", 0.2434, 0.7506, 0.4345], ["F", "2a", 0.2568, 0.9488, 0.028], ["F", "2a", 0.2701, 0.267, 0.5303], ["F", "2a", 0.3134, 0.2611, 0.1662], ["F", "2a", 0.4101, 0.9494, 0.6499], ["F", "2a", 0.4823, 0.572, 0.6454]], "relaxed_in": "r²SCAN", "starting_structure": "a guess, made by putting other elements into another crystal's structure, and relaxing or resizing it with learned potentials"}, "ground_state": {"method": "r²SCAN", "program": "our DFT code", "energy_above_hull_meV_per_atom": 13, "magnetic_order": "none"}, "notes_on_the_results": {"notes": ["The highest energy at which Ba 5p holds most of the states is −8.30 eV, and the next band begins 2.60 eV above that.", "The rest of the states lies in shells that aren't named, such as most elements' outer s, or in no orbital, as between the atoms. At the conduction-band bottom it is so large that the named shells are a poor description. Most metals' empty p shells aren't projected on, so their neighbours' counts and shares take in part of that weight.", "The remaining notes are on the crystal's structure and ground state.", "The crystal lies 13 meV per atom above another structure of this formula, a measured one (COD 1529817) in space group P2_12_12_1."]}, "run_times": {"this_property": ["Our DFT code, r²SCAN single point with density of states, 2 runs (28 atoms, 60 k-points, 480-point k-mesh for the density of states): 2.1 to 2.2 min each on 16 vCPUs (AMD EPYC).", "Of these, the runs added for the analysis of the shells (methods run: r²SCAN) used 34 vCPU-minutes.", "Of these, the runs added for the analysis of the band edges (methods run: r²SCAN) used 35 vCPU-minutes.", "A calculation may also rest on runs that weren't added for it."]}}